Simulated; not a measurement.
{"formula": "Ni3VO4(AsO4)", "space_group": "C2/m", "property": "refractive index and optical absorption", "method": {"name": "r²SCAN+U by independent particles, moved to HSE06's gap, without excitons, local fields, phonons or spin–orbit coupling", "program": "dft", "known_error": "We have no test on magnets, and in our tests on 54 other crystals with direct gaps over 1.2 eV, it missed the refractive index measured below the gap by 3% on average."}, "notes": ["In a magnet one shift for all transitions is crude, and those within an ion's own shell, which colour many such crystals, are missing.", "The onsets share the error of HSE06's gap. In our tests on 44 magnetic insulators of 3d metals, HSE06 missed the measured gap, mostly an edge of absorption, by 0.7 eV on average, and was usually too wide.", "The remaining notes are on the crystal's structure and ground state.", "In our tests on oxides of divalent Mn or Ni, the gap in r²SCAN with a U was mostly too narrow, by up to 1.8 eV.", "r²SCAN+U can choose the wrong magnetic order, or give one to a crystal that really has none."], "values": {"refractive_index_at_long_wavelengths": 2.09, "electronic_permittivity": 4.39, "refractive_index_at_589_nm": 2.16, "refractive_index_at_589_nm_by_polarisation": {"at 35° from a": 2.12, "along b": 2.17, "at 35° from c": 2.18}, "birefringence_at_long_wavelengths": 0.054, "birefringence_at_589_nm": 0.059, "abbe_number": 23, "onset_of_direct_absorption_at_1_per_μm_eV": 4.06, "onset_above_band_gap_eV": 0.11, "onset_of_direct_absorption_at_10_per_μm_eV": 4.31, "direct_absorption_at_589_nm_per_μm": 0, "efficiency_of_an_ideal_solar_cell_0.5_μm_thick_by_direct_absorption_percent": 0.0}, "structure": {"cell": {"a": 11.34, "b": 5.923, "c": 8.205, "beta": 89.98}, "sites": [["Ni", "2a", 0, 0, 0], ["Ni", "2d", 0, 0.5, 0.5], ["Ni", "8j", 0.1319, 0.2493, 0.7473], ["V", "4i", 0.377, 0, 0.8823], ["As", "4i", 0.1251, 0, 0.383], ["O", "4i", 0.0036, 0, 0.2509], ["O", "4i", 0.247, 0, 0.2647], ["O", "4i", 0.2493, 0, 0.771], ["O", "4i", 0.4987, 0, 0.2536], ["O", "8j", 0.1181, 0.2659, 0.9977], ["O", "8j", 0.1212, 0.2363, 0.4981]], "relaxed_in": "r²SCAN+U (U = 2.4 eV on Ni and 1 eV on V)", "starting_structure": "a calculated one from the Materials Project"}, "ground_state": {"method": "r²SCAN+U", "program": "dft", "energy_above_hull_meV_per_atom": 0, "magnetic_order": "antiferromagnetic"}, "notes_on_the_results": {"notes": ["Every transition is moved up by 1.07 eV, which makes the least direct gap 3.98 eV, as in HSE06. The band gap in HSE06 is 3.94 eV, and without phonons nothing is absorbed between the two.", "The transition across r²SCAN+U's least direct gap is forbidden or nearly so: its Kane energy 2|p|²/m is under 0.01 eV. The first transition at that point whose mean Kane energy is 1 eV or more lies 1.68 eV higher.", "Some polarisation reaches 1 per μm at 4.02 eV, and at 4.17 eV all of them do, a spread of 0.15 eV. The first polarisation lies at 25° from a and the last at 47° from b, 59° apart.", "Up to 11 eV, the mean ε₂, smoothed by 0.1 eV, has a peak of 4.6 at 6.4 eV."]}, "run_times": {"this_property": ["HSE06 single point with band energies (52 atoms, 12 k-points, bands at 4 k-points, spin-polarised): 1.9 min on 32 vCPUs (AMD EPYC).", "r²SCAN+U single point with independent-particle optics (52 atoms, 96 k-points, 470 bands, k·p interpolation between the k-points, spin-polarised): 8.1 min on 16 vCPUs (AMD EPYC).", "r²SCAN+U single point with independent-particle optics (52 atoms, 96 k-points, 1 k-point for the optics, 154 empty bands, spin-polarised): 16 min on 16 vCPUs (AMD EPYC).", "Together these used 7.4 vCPU-hours."]}}